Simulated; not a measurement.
{"formula": "LiAmF4", "space_group": "I4_1/a", "property": "refractive index and optical absorption", "method": {"name": "r²SCAN by independent particles, moved to HSE06's gap, without excitons, local fields, phonons or spin–orbit coupling", "program": "dft", "known_error": "In our test on PbTe, whose gap spin–orbit coupling nearly closes, this method falsely made it a solar cell of 28% efficiency."}, "notes": ["Spin–orbit coupling, which is left out, splits a partly filled f shell, and may change the gap and this spectrum markedly.", "The onsets share the error of HSE06's gap. We have no test on such magnets, and in our tests on four magnetic dioxides of actinides HSE06 missed the measured gap by 0.3 eV on average.", "Coordinates of k are in the reciprocal axes of the conventional cell.", "The remaining notes are on the crystal's structure and ground state.", "Nearly all the compounds of Am from which the hull is built are copies of like elements' compounds, so a missing competing phase is likelier than usual.", "A partly filled 5f shell has several states in r²SCAN, and a calculation can end in one that is up to 0.1 eV per atom above the lowest, with another gap and another ranking of the magnetic orders. In our tests against measurement, r²SCAN bound trivalent americium too weakly, by about 0.8 eV for each Am atom, and tetravalent by 0.4. So it can make americium divalent where it really isn't.", "The ground state's moments on americium are the spins alone, without the orbital moments that spin–orbit coupling brings. In trivalent americium, the usual kind, the orbital moment cancels the spin, so americium may really have no moment.", "r²SCAN puts the filled 5f levels of americium too high and the empty ones too low, so the real gap may be much wider than r²SCAN's, as it was by 1.5 to 2 eV in our tests of three dioxides.", "With spin–orbit coupling a gap in r²SCAN is usually too narrow, so it needn't be nearer the real one than the gap without.", "r²SCAN can choose the wrong magnetic order, or give one to a crystal that really has none."], "caution": "Some of these results are doubtful; see the notes after them.", "structure": {"origin_choice": 2, "cell": {"a": 5.267, "c": 11.291}, "sites": [["Li", "4a", 0, 0.25, 0.125], ["Am", "4b", 0, 0.25, 0.625], ["F", "16f", 0.1622, 0.0191, 0.7916]], "relaxed_in": "r²SCAN", "starting_structure": "a guess, made by putting other elements into another crystal's structure, with its cell estimated from like compounds, by learned potentials and a fit to DFT's volumes"}, "values": {"refractive_index_at_long_wavelengths": 1.54, "electronic_permittivity": 2.36, "refractive_index_at_589_nm": 1.55, "refractive_index_at_589_nm_by_polarisation": {"across c": 1.54, "along c": 1.56}, "birefringence_at_long_wavelengths": 0.021, "birefringence_at_589_nm": 0.022, "abbe_number": 85, "onset_of_direct_absorption_at_1_per_μm_eV": 3.9, "onset_above_band_gap_eV": 0.0, "onset_of_direct_absorption_at_10_per_μm_eV": 7.17, "direct_absorption_at_589_nm_per_μm": 0, "efficiency_of_an_ideal_solar_cell_0.5_μm_thick_by_direct_absorption_percent": 0.1}, "ground_state": {"method": "r²SCAN", "program": "dft", "energy_above_hull_meV_per_atom": 19, "magnetic_order": "antiferromagnetic"}, "notes_on_the_results": {"notes": ["Spin–orbit coupling takes much of r²SCAN's gap, so this spectrum, which lacks it, may be far from the real one.", "Every transition is moved up by 2.91 eV, which makes the least direct gap 3.90 eV, as in HSE06. That is also its band gap.", "The transition across r²SCAN's least direct gap, at the zone-boundary point k = (0.5, 0.5, 0), is forbidden or nearly so: its Kane energy 2|p|²/m is under 0.01 eV. No transition at that point up to 3.0 eV higher has a mean Kane energy of 1 eV.", "Up to 11 eV, the mean ε₂, smoothed by 0.1 eV, has 5 peaks, of which the lowest in energy and the most prominent are 0.31 at 7.3 eV, 1.3 at 8.4 eV, 1.2 at 9.1 eV and 0.80 at 9.8 eV.", "The shift exceeds the gap that it corrects, so the strength of the absorption near the edge is uncertain. Where that absorption is strong, the index is uncertain too, even at long wavelengths. In a magnet one shift for all transitions is crude, and those within an ion's own shell, which colour many such crystals, are missing. With Am, spin–orbit coupling could lower the edge by anything from almost nothing to about 1.2 eV, and no value from this spectrum is corrected for that. If p, d or f levels of Am form a band edge, spin–orbit coupling mixes them, which can brighten a weak or forbidden transition, though not one that parity forbids. r²SCAN misplaces the f levels of Am, so the transitions from or to them are unreliable.", "The remaining notes are on the crystal's structure and ground state.", "The crystal's relaxation began in space group C2/c with 12 atoms in the primitive cell, and ended within 0.03 Å of the higher symmetry of space group I4_1/a."]}, "run_times": {"this_property": ["HSE06 single point with band energies, 2 runs (12 atoms, 45 k-points, bands at 7 k-points, spin-polarised): 1.7 to 4.1 min each on 16 vCPUs.", "PBEsol+U single point, 2 runs (12 atoms, 16 k-points, spin-polarised): 13 s each on 4 vCPUs (Intel Xeon).", "PBEsol+U search for the lowest filling of the orbitals (12 atoms, 16 k-points, spin-polarised, light settings): 36 s on 4 vCPUs (Intel Xeon).", "r²SCAN single point with independent-particle optics, 2 runs (12 atoms, 245 k-points, spin-polarised): 21 s (1 k-point for the optics, 40 empty bands) and 7.1 min (59 empty bands, k·p interpolation between the k-points) on 16 vCPUs.", "Together these used 3.6 vCPU-hours."]}}